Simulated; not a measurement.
{"formula": "Sr3Pt4As4", "space_group": "Pmmm", "property": "Bader charges", "method": {"name": "r²SCAN, with Bader's analysis of the density", "program": "our DFT code", "known_error": "In our tests on over 100 crystals, our DFT code's and VASP's mean charges of an element differed by 0.01 e in the median, and by about 0.3 e at most, in perchlorates, where our DFT code's match a calculation with all the electrons."}, "notes": ["Sites are numbered by element in the order of the structure's list, and are given only where an element's atoms differ by 0.05 e or more.", "A Bader charge is not an oxidation state: in a salt it's usually smaller, and in an alloy it also counts how the atoms share the space.", "Our own script averages the atoms' charges, and gives any maximum of the density on a bond between two like atoms of a non-metal or metalloid to those atoms.", "Electrons between the atoms, as in an electride, count as an atom's unless the density has a maximum there.", "The values leave out spin–orbit coupling."], "structure": {"cell": {"a": 4.333, "b": 4.338, "c": 12.642}, "sites": [["Sr", "1a", 0, 0, 0], ["Sr", "2r", 0, 0.5, 0.3003], ["Pt", "1c", 0, 0, 0.5], ["Pt", "1h", 0.5, 0.5, 0.5], ["Pt", "2s", 0.5, 0, 0.1905], ["As", "2s", 0.5, 0, 0.3844], ["As", "2t", 0.5, 0.5, 0.1031]], "relaxed_in": "r²SCAN", "starting_structure": "a calculated one from the Open Quantum Materials Database"}, "values": {"mean_charges_e": {"Sr": 1.45, "Pt": -0.73, "As": -0.36}, "charges_of_unlike_sites_e": {"Pt1": -0.49, "Pt2": -0.51, "Pt3": -0.95, "As1": -0.18, "As2": -0.54}, "mean_basin_volumes_Å3": {"Sr": 17.8, "Pt": 24.4, "As": 21.6}}, "ground_state": {"method": "r²SCAN", "program": "our DFT code", "energy_above_hull_meV_per_atom": 40, "magnetic_order": "none"}, "run_times": {"this_property": ["Our DFT code, r²SCAN single point with Bader charges (11 atoms, 378 k-points): 44 s on 4 vCPUs (AMD EPYC)."]}}